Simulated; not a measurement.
{"formula": "V", "space_group": "Im-3m", "property": "relaxed structure and ground state", "method": {"name": "optB86b-vdW", "program": "VASP 6.6.1", "in_general": "The crystal is relaxed with density functional theory in VASP, a plane-wave PAW code, using optB86b-vdW, a nonlocal van der Waals functional, with spin. DFT starts from a learned potential's guess (PET-MAD or PET-OMat) where that lies near the starting structure, and from the starting structure too where the guess goes far. A few collinear magnetic orders are tried wherever a moment survives, and the relaxation keeps the starting symmetry unless such an order lowers it. All this is at 0 K, for perfectly ordered crystals, without zero-point energy, spin–orbit coupling or a Hubbard U. VASP gives the energies, forces and stresses, and our own optimiser moves the atoms and the cell, with the stress corrected for the finite cutoff."}, "values": {"volume_Å3_per_atom": 13.13, "density_g_per_cm3": 6.44, "formation_energy_eV_per_atom": 0.0, "band_gap_eV": 0.0, "magnetic_order": "none"}, "structure": {"cell": {"a": 2.972}, "sites": [["V", "2a", 0, 0, 0]], "relaxed_in": "optB86b-vdW", "starting_structure": "a measured one from the Crystallography Open Database", "before_relaxation": {"space_group": "Im-3m", "cell": {"a": 3.026}, "sites": [["V", "2a", 0, 0, 0]]}}, "measured": ["Measured at 300 K: a = 3.026 Å (Evans et al., Inorganic Chemistry, 2009; COD 4302557). The relaxed volume is 5.3% smaller."], "notes_on_the_results": {"notes": ["Relaxed V: space group Im-3m, 1 atom in the primitive cell, 13.13 Å³ per atom, 6.44 g/cm³", "Neighbours: V has 14 V (8 at 2.57 and 6 at 2.97 Å).", "Formation energy: 0.000 eV per atom, from bcc V (space group Im-3m).", "Magnetism: no moments. No lower state came from starting with parallel or opposed spins.", "Band gap (optB86b-vdW): none, so it is a metal. The density of states at the Fermi level, averaged over about 0.1 eV, is 1.78 per eV per atom."]}, "run_times": {"this_calculation": ["VASP, optB86b-vdW single point, 7 runs (light settings): from 7 s (1 atom, 15×15×15 k-mesh) to 28 s (2 atoms, 2,048 k-points, spin-polarised) on 16 vCPUs, summing to 98 s.", "The learned potential PET-OMat, finite-difference Hessian to precondition DFT's relaxation, 2 runs (1 atom): 10 s each on 4 vCPUs (AMD EPYC).", "VASP, optB86b-vdW relaxation, 2 runs (1 atom, 3 steps): 21 s (15×15×15 k-mesh) and 38 s (21×21×21 k-mesh) on 16 vCPUs.", "VASP, optB86b-vdW single point with band energies (1 atom, 15×15×15 k-mesh, bands at 256 k-points): 22 s on 16 vCPUs (Intel Xeon).", "Together these used 49 vCPU-minutes."]}}